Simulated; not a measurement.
{"formula": "NaLi2NpO4", "space_group": "Cm", "property": "effective masses", "method": {"name": "r²SCAN without spin–orbit coupling or phonons, as the bare bands' conductivity masses, averaged over each edge's carriers at 300 K", "program": "The DFT code and BoltzTraP2 26.3.1"}, "notes": ["A carrier's mass is the harmonic mean over directions.", "The distance to the next band is the least at one k-point, among the states within 0.1 eV of the edge.", "The moments are held in their order, which a real crystal may have lost at 300 K. Another order, even of nearly the same energy, can halve or double a heavy mass.", "Values are capped at 50 mₑ. A heavier mass is only rough, and the interpolation's noise can make it far too light.", "In reality an actinide's 5f bands are much changed by spin–orbit coupling and by correlation, which are left out, so the figures for any edge that is made of them are only a rough guide.", "The remaining notes are on the crystal's structure and ground state.", "The crystal's structure is within 0.1 Å of space group Imm2.", "A partly filled 5f shell has several states in r²SCAN, and a calculation can end in one that is up to 0.1 eV per atom above the lowest, with another gap and another ranking of the magnetic orders. An order of the 5f electrons can distort a crystal far more here than it really does: in our tests it strained a cubic one by 3.5%.", "The ground state's moments on neptunium are the spins alone, without the orbital moments that spin–orbit coupling brings. The real moments on neptunium, and their order, may be quite different, or they may vanish.", "r²SCAN puts the filled 5f levels of neptunium too high and the empty ones too low, so the real gap may be much wider than r²SCAN's, as it was by 1.5 to 2 eV in our tests of three dioxides.", "With spin–orbit coupling a gap in r²SCAN is usually too narrow, so it needn't be nearer the real one than the gap without.", "r²SCAN can choose the wrong magnetic order, or give one to a crystal that really has none."], "caution": "Some of these results are doubtful; see the notes after them.", "structure": {"cell": {"a": 9.983, "b": 4.549, "c": 4.502, "beta": 116.36}, "sites": [["Na", "2a", 0, 0, 0], ["Li", "2a", 0.2781, 0, 0.7778], ["Li", "2a", 0.495, 0, 0.5003], ["Np", "2a", 0.7439, 0, 0.2419], ["O", "2a", 0.2611, 0, 0.2566], ["O", "2a", 0.5213, 0, 0.0132], ["O", "2a", 0.7366, 0, 0.7343], ["O", "2a", 0.9618, 0, 0.4641]], "relaxed_in": "r²SCAN", "starting_structure": "a calculated one from the Alexandria database"}, "values": {"electron_mass_mₑ": 5.2, "electron_masses_by_direction_mₑ": {"along b": 2.0, "at 2° from c": 14, "at 2° from the normal to the bc plane": "over 50"}, "electron_density_of_states_mass_mₑ": 9.1, "effective_density_of_conduction_states_at_300_K_per_cm3": 6.9e+20, "distance_to_the_next_conduction_band_of_its_spin_eV": 0.09, "hole_mass_mₑ": 5.3, "hole_masses_by_direction_mₑ": {"along b": 1.9, "at 3° from c": 37, "at 3° from the normal to the bc plane": "over 50"}, "hole_density_of_states_mass_mₑ": 10, "effective_density_of_valence_states_at_300_K_per_cm3": 8.3e+20, "distance_to_the_next_valence_band_of_its_spin_eV": 0.49}, "ground_state": {"method": "r²SCAN", "program": "dft", "energy_above_hull_meV_per_atom": 40, "magnetic_order": "antiferromagnetic"}, "notes_on_the_results": {"notes": ["Electrons: 2.02 mₑ along b, 14.1 at 2° from c and 150 at 2° from the normal to the bc plane, with a harmonic mean of 5.23. Their density-of-states mass, with all bands and valleys, is 9.11 mₑ. At the edge's own wavevector, the next band of its spin lies 0.19 eV higher. Among the states within 0.1 eV of the edge, that vertical distance falls to about 0.09 eV.", "Holes: 1.88 mₑ along b, 36.8 at 3° from c and 680 at 3° from the normal to the bc plane, with a harmonic mean of 5.35. Their density-of-states mass, with all bands and valleys, is 10.3 mₑ. At the edge's own wavevector, the next band of its spin lies 0.53 eV lower. Among the states within 0.1 eV of the edge, that vertical distance falls to about 0.49 eV.", "The gap of these bands, 1.05 eV, is well under HSE06's, 3.13, so their edges may be other states than the real ones, or have other shapes.", "The magnetic cell is twice as large as the crystal's primitive cell. That folds the bands, so the next band can be the same one, brought from another wavevector.", "The remaining notes are on the crystal's structure and ground state.", "The crystal's relaxation began in space group I-4m2 with 8 atoms in the primitive cell, and didn't keep that symmetry."], "on_the_method": {"known_error": "We have no test on magnets or on bands as narrow as its electrons' and holes', whose masses depend strongly on the functional, and whose real carriers often hop as small polarons."}}, "run_times": {"this_property": ["r²SCAN single point with band energies, 5 runs (16 atoms, 240 k-points, spin-polarised): from 79 s (bands at 72 k-points) to 3.1 min (bands at 320 k-points) on 16 vCPUs (Intel Xeon), summing to 10 min.", "BoltzTraP2, band interpolation and Boltzmann transport (16 atoms, 10 bands, 409 irreducible k-points): 8 s on 4 vCPUs (AMD EPYC).", "Together these used 2.8 vCPU-hours."]}}